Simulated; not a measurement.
{"formula": "TiVSe3", "space_group": "R-3", "property": "altermagnetism and spin splitting", "method": {"name": "r²SCAN", "program": "dft", "known_error": "Its classing of a given order agreed with a second analysis for all 137 antiferromagnets in our tests, so it is as sure as the calculated order and structure."}, "notes": ["The remaining notes are on the crystal's structure and ground state.", "r²SCAN can choose the wrong magnetic order, or give one to a crystal that really has none."], "caution": "The crystal's structure or ground state is in some doubt; see the notes after the results.", "values": {"is_altermagnet": false, "largest_spin_moment_within_a_sphere_μB": 2.13}, "structure": {"cell": {"a": 6.389, "c": 17.527}, "sites": [["Ti", "6c", 0, 0, 0.1685], ["V", "6c", 0, 0, 0.3366], ["Se", "18f", -0.0042, 0.3262, 0.2495]], "relaxed_in": "r²SCAN", "starting_structure": "a calculated one from the Alexandria database"}, "ground_state": {"method": "r²SCAN", "program": "dft", "energy_above_hull_meV_per_atom": 44, "magnetic_order": "antiferromagnetic"}, "notes_on_the_results": {"notes": ["In the calculated order, spins are opposed in all of the V–V pairs at 3.69 Å. The real crystal's pattern can be another.", "It isn't an altermagnet, since a translation takes one spin's atoms to the other's, which makes the two spins' bands the same at every k-point. None of the orders that were searched is one.", "The remaining notes are on the crystal's structure and ground state.", "Calculated moments can open a gap as narrow as this crystal's in one that is really a metal, as r²SCAN's do in TaSe₂, though a real gap may also be wider."]}}